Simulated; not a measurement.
{"material": "amorphous SiO₂/largely crystalline HfO₂ with an oxide layer of 50% Ca and 50% Mg", "family": "dipole layers between amorphous silica and largely crystalline hafnia", "design": {"dopant": "Mg", "codopant": "Ca", "share": 50}, "added_cations_1e14_per_cm2": {"Ca": 3.63, "Mg": 3.63}, "method": "Learned potentials made this structure. NEP89 quenched the two films, and PET-MAD relaxed them, and then, with every mass set to 25 u, melted the middle of the stack at 5000 K, held it at 3200 K for 4.5 ps, cooled it to 1400 K in 9 ps and then to 100 K, and relaxed it. r²SCAN at 500 eV (PAW, Γ point, dipole correction) then relaxed it for up to 12 steps, towards 0.12 eV/Å. Atoms tagged 0 stayed where the potentials put them, and those tagged 2 moved as one body. The undoped stacks' and crystalline oxides' values were calculated beforehand in the DFT code, with the same PAW files. A threshold shift is the vacuum step of a blank, which is the same stack with a layer of HfO₂, less this stack's.", "check_against_measurements": "This method missed its check: for six elements, differences between mean shifts were 0.32 V off, where 0.25 was allowed and predicting no change gives 0.44. That supports a large change's direction, and not its size. The other quantities are unchecked. No measured shift was compared for Ca.", "limits": "There is no silicon channel, gate metal or fixed charge, and the layer was put at the interface by hand. The potentials have no explicit long-range electrostatics. PET-MAD's energies favour large dipoles more than r²SCAN's do, so it probably exaggerates differences between layers. The slab's free faces can set its gap. The melt's height is fixed by an assumed volume for each oxide, which the added thickness mostly repeats.", "note": "This is one small glass. Its step scatters from glass to glass by 0.6 to 1.2 V, depending on the layer, so only the mean of many is a prediction. A state's shares are as the DFT code divides it among the atoms, and another division would give other shares.", "zero_of_the_shifts": "The blank only adds HfO₂ to HfO₂, which should shift nothing, yet its vacuum step lies 0.26 ± 0.05 V from that of the stack with no layer, for an unknown cause. So the zero of these shifts is unsure by about that much, and those from the blank were mostly more negative than the measured ones.", "threshold_shift_of_all_cells_V": {"mean": -0.598, "standard_error": 0.076, "cells": 128, "mean_from_the_stack_with_no_layer": -0.333}, "r2SCAN": {"vacuum_step_hafnia_less_silica_eV": -1.489, "slab_gap_eV": 3.813, "highest_filled_state_shares": {"O": 0.95, "Si": 0.0, "Hf": 0.04, "Ca": 0.0, "Mg": 0.01}, "lowest_empty_state_shares": {"O": 0.38, "Si": 0.0, "Hf": 0.62, "Ca": 0.0, "Mg": 0.0}, "threshold_shift_V": -0.435, "largest_force_left_eV_per_angstrom": 0.09, "dopants": {"Ca": {"effective_coordination_number": 5.29, "oxygen_bond_angstrom": 2.377, "share_of_its_oxygens_on_Si": 0.55, "share_of_its_oxygens_on_Hf": 0.64}, "Mg": {"effective_coordination_number": 3.76, "oxygen_bond_angstrom": 1.972, "share_of_its_oxygens_on_Si": 0.4, "share_of_its_oxygens_on_Hf": 0.67}}, "Si_O_Si_bridges": 42, "oxygens_on_one_Si": 12, "O_O_bonds": 0}, "structure_from_the_learned_potentials": {"cell_angstrom": [10.5, 10.5, 28.0], "elements": "O O O O O Si O Si O O O O Si O Si O Si O Si O O O O Si O Si Si Si O Si O O O Si O Si Si O Si Si O O Si O O Si O Si O O O O O O O Si Si O O O O Si O O O O O O Si O O Si O O O O Hf O Hf Hf Hf Hf O O O O O O O Hf O O O O O O Hf O Hf Hf O O O O O O Hf O O O O Hf O Hf O O O Hf O Hf O O O O Hf O O O O O Hf Hf Hf O O Hf Hf O O Hf O Hf Hf Hf O Ca Mg Mg O O Ca O Ca O O O Ca Mg Mg O", "tags": "1110100010101001100111111110100100011111110100100011001110100000010000101121112222212122212111212212111121221121212122222211221222121111121121121111111111111111", "positions_angstrom": [[3.966, 1.981, 10.012], [2.187, 7.934, 9.894], [7.062, 3.77, 10.456], [7.817, 4.798, 7.858], [4.531, 5.572, 16.918], [1.522, 1.25, 6.107], [5.402, 3.393, 7.601], [4.64, 0.647, 6.238], [6.229, 10.351, 12.912], [2.52, 8.545, 5.287], [4.421, 4.627, 9.653], [1.077, 5.396, 6.587], [4.341, 0.562, 9.302], [9.558, 6.74, 7.819], [8.636, 4.002, 6.701], [9.471, 0.945, 9.181], [2.716, 8.637, 13.407], [3.071, 0.876, 5.993], [10.462, 2.067, 8.46], [7.02, 8.184, 11.887], [1.51, 8.956, 12.342], [7.578, 6.772, 9.654], [4.104, 8.777, 12.529], [9.827, 5.559, 11.467], [5.511, 3.2, 16.044], [0.985, 8.231, 10.974], [4.86, 10.162, 12.062], [1.106, 8.886, 6.004], [8.355, 6.027, 12.121], [4.436, 5.568, 5.606], [0.708, 10.421, 5.544], [0.651, 2.887, 9.607], [4.964, 9.688, 5.604], [10.241, 6.297, 6.399], [1.336, 2.779, 5.501], [7.604, 9.586, 12.475], [5.654, 4.39, 10.726], [10.279, 1.194, 11.817], [3.784, 2.379, 11.601], [9.652, 0.241, 10.626], [5.771, 5.905, 11.43], [9.585, 5.199, 9.912], [2.011, 4.146, 6.134], [10.39, 9.291, 10.436], [1.316, 8.785, 7.631], [4.153, 4.334, 8.085], [2.51, 3.176, 12.116], [5.995, 3.208, 6.076], [0.04, 7.7, 5.621], [4.352, 5.691, 7.226], [7.738, 3.712, 14.117], [0.375, 6.81, 11.483], [7.597, 3.036, 5.97], [9.241, 5.176, 5.732], [2.968, 10.241, 9.121], [4.738, 4.559, 15.637], [7.165, 6.741, 11.218], [9.753, 3.099, 7.442], [8.155, 10.469, 11.22], [5.626, 4.54, 5.211], [3.855, 8.33, 7.526], [4.02, 8.399, 5.896], [4.667, 7.1, 5.16], [5.421, 1.825, 5.472], [1.115, 1.322, 7.652], [5.174, 10.217, 10.448], [2.792, 3.655, 7.487], [5.012, 0.698, 7.822], [2.661, 8.774, 8.548], [3.067, 4.83, 5.092], [4.953, 3.501, 11.946], [8.626, 5.834, 8.787], [2.392, 8.428, 19.253], [0.825, 10.211, 17.909], [2.244, 2.021, 22.907], [5.739, 5.817, 19.321], [0.803, 6.866, 15.61], [3.418, 3.082, 17.636], [7.493, 8.419, 22.48], [2.242, 5.832, 21.385], [0.493, 8.42, 22.483], [0.494, 3.168, 22.482], [7.494, 6.946, 21.092], [5.993, 8.386, 18.188], [0.492, 9.67, 20.898], [5.704, 3.171, 18.911], [0.494, 1.697, 21.092], [5.744, 7.274, 22.906], [0.494, 4.42, 20.9], [4.25, 4.653, 18.797], [9.241, 9.713, 22.854], [1.03, 4.928, 16.358], [2.311, 5.388, 19.222], [2.715, 9.874, 14.425], [9.242, 2.021, 22.906], [0.615, 2.951, 17.902], [3.994, 8.418, 22.483], [7.492, 1.696, 21.092], [2.233, 9.91, 16.378], [5.742, 5.832, 21.384], [3.548, 0.34, 17.773], [3.289, 4.104, 14.997], [5.741, 0.311, 19.214], [8.889, 8.227, 19.055], [2.243, 7.272, 22.908], [9.135, 0.52, 19.287], [5.742, 0.583, 21.382], [9.243, 7.272, 22.908], [8.693, 9.946, 16.961], [10.214, 4.242, 12.261], [3.991, 4.418, 20.901], [9.88, 1.184, 17.386], [7.492, 9.669, 20.896], [4.183, 9.174, 18.753], [3.991, 9.668, 20.899], [2.426, 7.154, 14.078], [2.24, 9.714, 22.856], [2.242, 0.583, 21.383], [0.493, 6.946, 21.093], [9.243, 0.584, 21.381], [5.743, 2.023, 22.907], [5.742, 4.464, 22.858], [8.669, 9.486, 13.665], [9.182, 5.255, 19.206], [7.493, 3.168, 22.483], [3.993, 1.696, 21.093], [5.493, 5.485, 14.523], [3.993, 6.945, 21.096], [7.491, 4.419, 20.899], [2.24, 4.463, 22.859], [7.603, 2.693, 15.918], [9.243, 5.833, 21.384], [7.63, 9.753, 18.647], [7.093, 7.4, 15.774], [3.959, 0.975, 12.4], [7.677, 5.66, 14.794], [1.966, 3.128, 16.328], [9.242, 4.462, 22.856], [1.436, 1.29, 15.812], [5.107, 1.708, 17.706], [5.743, 9.714, 22.856], [0.497, 4.938, 18.464], [0.424, 8.606, 18.983], [3.993, 3.168, 22.484], [0.588, 8.86, 15.594], [3.578, 5.204, 13.011], [8.621, 8.662, 15.458], [5.246, 7.45, 16.453], [7.744, 4.78, 16.514], [9.293, 1.64, 15.461], [7.594, 6.554, 18.17], [0.456, 6.979, 17.666], [8.234, 2.883, 12.101], [9.519, 6.667, 14.888], [6.518, 1.029, 16.582], [3.598, 8.462, 16.808], [0.125, 0.266, 13.978], [0.789, 2.87, 11.416], [7.649, 3.583, 19.172], [8.428, 2.547, 17.771]]}, "structure_after_r2SCAN": {"cell_angstrom": [10.5, 10.5, 28.0], "elements": "O O O O O Si O Si O O O O Si O Si O Si O Si O O O O Si O Si Si Si O Si O O O Si O Si Si O Si Si O O Si O O Si O Si O O O O O O O Si Si O O O O Si O O O O O O Si O O Si O O O O Hf O Hf Hf Hf Hf O O O O O O O Hf O O O O O O Hf O Hf Hf O O O O O O Hf O O O O Hf O Hf O O O Hf O Hf O O O O Hf O O O O O Hf Hf Hf O O Hf Hf O O Hf O Hf Hf Hf O Ca Mg Mg O O Ca O Ca O O O Ca Mg Mg O", "tags": "1110100010101001100111111110100100011111110100100011001110100000010000101121112222212122212111212212111121221121212122222211221222121111121121121111111111111111", "positions_angstrom": [[3.98, 1.971, 9.979], [2.209, 7.855, 9.839], [7.144, 3.773, 10.331], [7.817, 4.798, 7.858], [4.814, 5.446, 16.678], [1.522, 1.25, 6.107], [5.402, 3.393, 7.601], [4.64, 0.647, 6.238], [6.331, 10.329, 12.879], [2.52, 8.545, 5.287], [4.45, 4.617, 9.649], [1.077, 5.396, 6.587], [4.369, 0.549, 9.294], [9.558, 6.74, 7.819], [8.636, 4.002, 6.701], [9.497, 0.913, 9.145], [2.887, 8.562, 13.24], [3.071, 0.876, 5.993], [10.462, 2.067, 8.46], [7.077, 8.174, 11.838], [1.625, 8.911, 12.249], [7.596, 6.779, 9.639], [4.245, 8.721, 12.334], [9.881, 5.523, 11.438], [5.762, 3.058, 15.796], [1.025, 8.175, 10.923], [4.977, 10.15, 11.996], [1.106, 8.886, 6.004], [8.405, 6.002, 12.098], [4.436, 5.568, 5.606], [0.708, 10.421, 5.544], [0.618, 2.9, 9.61], [4.964, 9.688, 5.604], [10.241, 6.297, 6.399], [1.336, 2.779, 5.501], [7.698, 9.562, 12.42], [5.735, 4.352, 10.655], [10.412, 1.118, 11.731], [3.878, 2.35, 11.572], [9.727, 0.185, 10.571], [5.831, 5.86, 11.388], [9.601, 5.196, 9.889], [2.011, 4.146, 6.134], [10.418, 9.217, 10.38], [1.316, 8.785, 7.631], [4.153, 4.334, 8.085], [2.623, 3.178, 12.077], [5.995, 3.208, 6.076], [0.04, 7.7, 5.621], [4.352, 5.691, 7.226], [7.926, 3.57, 13.889], [0.417, 6.777, 11.472], [7.597, 3.036, 5.97], [9.241, 5.176, 5.732], [2.993, 10.21, 9.177], [5.004, 4.429, 15.402], [7.205, 6.724, 11.202], [9.753, 3.099, 7.442], [8.219, 10.478, 11.173], [5.626, 4.54, 5.211], [3.855, 8.33, 7.526], [4.02, 8.399, 5.896], [4.667, 7.1, 5.16], [5.421, 1.825, 5.472], [1.115, 1.322, 7.652], [5.293, 10.253, 10.39], [2.792, 3.655, 7.487], [5.012, 0.698, 7.822], [2.661, 8.774, 8.548], [3.067, 4.83, 5.092], [5.094, 3.424, 11.869], [8.626, 5.834, 8.787], [2.674, 8.305, 18.968], [1.071, 10.073, 17.696], [2.526, 1.894, 22.637], [6.027, 5.669, 19.054], [1.046, 6.719, 15.398], [3.673, 2.95, 17.389], [7.776, 8.292, 22.21], [2.524, 5.706, 21.115], [0.775, 8.293, 22.213], [0.776, 3.041, 22.212], [7.776, 6.819, 20.822], [6.283, 8.26, 17.928], [0.775, 9.543, 20.628], [5.974, 3.033, 18.655], [0.776, 1.57, 20.822], [6.026, 7.147, 22.636], [0.776, 4.293, 20.63], [4.523, 4.514, 18.538], [9.523, 9.586, 22.583], [1.255, 4.776, 16.108], [2.591, 5.256, 18.964], [2.941, 9.785, 14.257], [9.524, 1.894, 22.636], [0.909, 2.817, 17.679], [4.276, 8.292, 22.213], [7.774, 1.569, 20.822], [2.485, 9.775, 16.2], [6.024, 5.705, 21.114], [3.814, 0.207, 17.548], [3.543, 4.012, 14.782], [6.012, 0.18, 18.961], [9.159, 8.114, 18.774], [2.525, 7.145, 22.638], [9.402, 0.412, 19.03], [6.024, 0.456, 21.112], [9.525, 7.145, 22.638], [8.975, 9.839, 16.703], [10.277, 4.202, 12.209], [4.273, 4.291, 20.631], [10.165, 1.083, 17.152], [7.775, 9.542, 20.626], [4.481, 9.04, 18.501], [4.273, 9.542, 20.629], [2.645, 7.057, 13.861], [2.523, 9.587, 22.586], [2.524, 0.456, 21.113], [0.775, 6.82, 20.823], [9.525, 0.457, 21.111], [6.025, 1.896, 22.637], [6.024, 4.337, 22.588], [8.836, 9.405, 13.519], [9.46, 5.148, 18.947], [7.775, 3.041, 22.213], [4.275, 1.569, 20.823], [5.748, 5.369, 14.294], [4.275, 6.818, 20.826], [7.773, 4.292, 20.629], [2.522, 4.336, 22.589], [7.866, 2.56, 15.691], [9.525, 5.706, 21.113], [7.903, 9.653, 18.375], [7.359, 7.264, 15.533], [4.06, 0.946, 12.36], [7.92, 5.527, 14.563], [2.223, 2.999, 16.08], [9.524, 4.335, 22.586], [1.669, 1.153, 15.625], [5.365, 1.579, 17.457], [6.026, 9.587, 22.586], [0.772, 4.796, 18.227], [0.693, 8.458, 18.754], [4.275, 3.041, 22.214], [0.83, 8.712, 15.389], [3.791, 5.208, 12.863], [8.906, 8.501, 15.262], [5.513, 7.324, 16.195], [7.995, 4.645, 16.282], [9.562, 1.539, 15.228], [7.862, 6.445, 17.916], [0.734, 6.829, 17.441], [8.338, 2.749, 11.894], [9.774, 6.516, 14.673], [6.799, 0.891, 16.37], [3.876, 8.334, 16.56], [0.334, 0.14, 13.836], [0.899, 2.841, 11.405], [7.903, 3.509, 18.881], [8.716, 2.44, 17.532]]}, "run_times": ["melt and quench of 2 cells with the learned potential PET-MAD, 64 runs (160 atoms): 2,110 to 10,808 s each on 4 vCPUs (AMD EPYC, Intel Xeon).", "r²SCAN relaxation, 128 runs (160 atoms): 82 to 822 s each on 16 vCPUs (AMD EPYC, Intel Xeon).", "HSE06 single point, 4 runs (160 atoms): 378 to 899 s each on 16 vCPUs (AMD EPYC, Intel Xeon)."]}